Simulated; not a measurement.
{"formula": "In3GaSb4", "space_group": "P-43m", "property": "barrier to an ion's migration", "of": {"ion": "Sb", "charge": -3, "mechanism": "vacancy", "path": "the easiest"}, "method": {"name": "r²SCAN+rVV10 in a supercell, on paths from nudged elastic bands in the learned potential PET-MAD", "program": "The DFT code, with UPET 0.3.1 and ASE 3.30 for the paths"}, "notes": ["The barrier is the least energy, above the lowest form of one isolated vacancy, at which the hops that were found join into an endless path. The energy to make the vacancy, its binding to other defects, and zero-point motion are left out.", "The potential's own values come from structures that the learned potential PET-MAD relaxed and DFT didn't. The potential was trained on r²SCAN, and has no notion of charge.", "The limiting hop is that of DFT's path, and needn't be the one that sets the potential's own barrier.", "The search follows a limited number of forms and hops, and can miss a lower path.", "Fixed settings of the search for hops, unless a run says otherwise: BFGS relaxes the defect's forms to 0.015 eV/Å or for 150 steps, whichever comes first. A band starts with 5 to 9 images between its ends, and has springs of 1 eV/Å² and the improved tangent. FIRE moves it to 0.3 eV/Å or for 25 steps, and then, with its top image climbing and looser limits for the others, to 0.04 eV/Å or for 80 steps. A band that passes a resting place is split there. A top image that hasn't settled is then moved on its own, by BFGS. A hop is given up if its ends relax to other places, if over 0.12 eV/Å is left on its top image, or if an atom jumps over 2.2 Å between images. In a larger cell BFGS relaxes each form and saddle to 0.01 eV/Å or for 110 steps, with a saddle kept from moving along its band. Any band still running 120 minutes into the search is stopped, and so is any relaxation at 180 minutes.", "Fixed settings of DFT's correction of a hop: it takes up to 10 quasi-Newton steps, which start from the potential's force constants and move no atom over 0.2 Å. They end once the next is predicted to change the energy by under 0.02 eV, or 0.06 after the last that is allowed, and that change is added. A saddle whose first forces reach 0.15 eV/Å (rms) is also tested by a step off it, if any step is left.", "The values leave out spin–orbit coupling.", "The remaining notes are on the crystal's structure and ground state.", "With spin–orbit coupling a gap in r²SCAN+rVV10 is usually too narrow, so it needn't be nearer the real one than the gap without."], "caution": "The crystal's structure or ground state is in some doubt; see the notes after the results.", "values": {"barrier_eV": 1.82, "path_crosses_the_crystal": "in all three directions", "hops_calculated_in_DFT": [{"between": "two Sb sites", "length_Å": 4.7, "direction": "along ⟨110⟩", "saddle_above_the_lowest_form_eV": 1.36}, {"between": "two Sb sites", "length_Å": 4.37, "direction": "along ⟨110⟩", "saddle_above_the_lowest_form_eV": 1.82}, {"between": "two Sb sites", "length_Å": 4.54, "direction": "along ⟨110⟩", "saddle_above_the_lowest_form_eV": 2.1}], "neighbours_of_the_moving_ion": {"at_the_limiting_saddle": "1 Ga at 2.61 Å and 4 In at 3.09 to 3.16 Å", "nearest_other_atom_there": "Sb at 3.61 Å", "nearest_Ga_there_had_they_not_moved": "2.06 Å", "nearest_Ga_when_it_is_on_its_lattice_site": "1 at 2.68 Å"}, "by_the_learned_potential_alone": {"barrier_without_size_correction_eV": 2.12, "energies_along_the_limiting_hop_without_size_correction_eV": [0.01, 0.18, 0.73, 1.52, 1.77, 1.79, 1.76, 1.38, 0.63, 0.17, 0.0], "limiting_hop_bows_by_Å": 0.5}}, "structure": {"cell": {"a": 6.418}, "sites": [["In", "3c", 0, 0.5, 0.5], ["Ga", "1a", 0, 0, 0], ["Sb", "4e", 0.2409, 0.2409, 0.2409]], "relaxed_in": "r²SCAN+rVV10", "starting_structure": "an ordered model of a disordered alloy, made by putting other elements into a structure from the Materials Project or the Crystallography Open Database and relaxing it with the learned potential PET-OMat"}, "ground_state": {"method": "r²SCAN+rVV10", "program": "dft", "energy_above_hull_meV_per_atom": 12, "magnetic_order": "none"}, "notes_on_the_results": {"notes": ["The supercell has 64 atoms and repeats every 12.8 Å, with the crystal's lattice held. The vacancy is made by removing Sb³⁻, against a uniform background charge, so no polaron goes with it. The crystal's gap is too narrow to tell whether the vacancy keeps that charge, or passes some of it to the bands.", "The barrier isn't corrected for the strain between the defect and its periodic copies, which is often worth 0.1 eV. The potential's correction, from a cell of 256 atoms (22.2 Å), wasn't applied, since the potential is too far from r²SCAN+rVV10 here. By a sum over point charges, the charge's interaction with its copies makes the barrier too high by about 1.1 eV divided by the static permittivity, which wasn't calculated.", "On the potential's vacancy and saddle, r²SCAN+rVV10 found forces of 0.08 eV/Å (rms). Relaxing them in r²SCAN+rVV10 moved atoms by up to 0.09 Å. That took 1 step for the vacancy and 1 step for the saddle.", "In the supercell the potential has 2.12 eV for the saddle that limits its own easiest path, and on the same structures, with no atom moved, a second potential, PET-OMat, has 2.06 eV.", "The remaining notes are on the crystal's structure and ground state.", "Another structure of this formula, one from Alexandria in space group I-42m, lies 7 meV per atom below the crystal.", "In r²SCAN+rVV10, a gap as narrow as this crystal's is often half the real one, or less."]}, "run_times": {"this_property": ["The learned potential PET-MAD, relaxations and nudged elastic bands for a vacancy's hops (63 atoms, at least 4 paths, minima and saddles relaxed again with 255 atoms): 2.6 min on 16 vCPUs (Intel Xeon).", "The learned potential PET-MAD, finite-difference Hessian to precondition DFT's steps, 4 runs (63 atoms): 39 to 57 s each on 4 vCPUs, summing to 3.0 min.", "r²SCAN+rVV10 single point, 13 runs (63 atoms, 4 k-points, charged cell): 13 to 25 s each on 16 vCPUs (AMD EPYC), summing to 4.2 min.", "Together these used 2.0 vCPU-hours."]}}